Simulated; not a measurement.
{"formula": "Hf6AuGa", "space_group": "Pm-3", "property": "optical response and colour of a metal", "method": {"name": "r²SCAN", "program": "dft", "known_error": "In our tests on 21 metals, its reflectance near 633 nm missed the measured one by 4 percentage points in the median, but by 19 to 28 in copper, TiN and AuAl₂, and in an earlier test by 38 in VN."}, "notes": ["The spectrum is that of independent particles, without local fields or spin–orbit coupling. The free electrons' damping isn't calculated, but taken as 0.1 eV. The transitions between bands are smeared by 0.1 eV, and their lifetimes, which would smooth peaks and dips, are left out.", "A reflectance is a flat surface's at normal incidence, and the colour is that of its mirror reflection in daylight. They and ε are means over polarisations. The film is free-standing and has that mean ε, and the sunlight is AM1.5G. The sphere is far smaller than the wavelength, and a value for a range is a mean over photon energy.", "These are the figures of the magnetic order that is given, and can change much with that order. The plasma energy and colour can be far off if the moments are false.", "The lowest plasmon is taken as the first energy at which ε₁ rises through zero with an ε₂ under 2, or under 5 if that zero is sharp. The strongest peak of energy loss can lie far higher. Over 8 eV ε₁ often grazes zero, so the plasmon can be many eV wide, and another zero could have counted. Its energy hasn't been tested against measurement."], "caution": "The crystal's structure or ground state is in some doubt; see the notes after the results.", "values": {"unscreened_plasma_energy_of_free_electrons_eV": 3.08, "lowest_plasmon_eV": 16.32, "interband_onset_eV": null, "reflectance_percent": {"450 nm": 59, "550 nm": 67, "633 nm": 68, "650 nm": 68}, "permittivity_at_633_nm": {"ε1": -12, "ε2": 30}, "interband_ε2": {"0.5 eV": 62, "0.75 eV": 66, "1 eV": 51, "1.25 eV": 39, "1.5 eV": 39, "2 eV": 29, "3 eV": 11, "5 eV": 7.8}, "plasmonic_quality_−ε1/ε2_at_633_nm": 0.4, "colour_CIELAB": {"L*": 85, "a*": -2, "b*": 7, "C*": 7}, "sunlight_absorbed_by_an_opaque_piece_percent": 35, "daylight_through_a_10_nm_film_percent": 18, "absorption_of_a_small_sphere_in_water_um2_per_um3": {"400 to 700 nm": 16, "700 to 1350 nm": 3.5}, "mean_interband_ε2_from_800_to_2500_nm": 51}, "structure": {"cell": {"a": 5.434}, "sites": [["Hf", "6f", 0.2487, 0, 0.5], ["Au", "1a", 0, 0, 0], ["Ga", "1b", 0.5, 0.5, 0.5]], "relaxed_in": "r²SCAN", "starting_structure": "a guess, made by putting other elements into a known structure and scaling its cell"}, "ground_state": {"method": "r²SCAN", "program": "dft", "energy_above_hull_meV_per_atom": 82, "magnetic_order": "ferromagnetic", "kind_of_order_is_decided_in_this_method": false}, "notes_on_the_results": {"notes": ["The mean ε₁ first rises through zero at 0.50 eV, but with an ε₂ of 69 that is too damped to count as a plasmon. The lowest zero that is sharp, or has little loss, is the plasmon at 16.32 eV.", "Up to 8 eV, the mean ε₂ of the transitions between bands has a local peak of 8.9 at 6.6 eV. It is already over 1 at 0.3 eV, the lowest energy that is looked at, so no onset is given. A clear window, in which it stays under 1 just above the plasmon, is looked for only where the plasmon lies under 5 eV.", "Between 0.5 and 5 eV, a small sphere of it in water absorbs with its most prominent peak at 4.24 eV, where its cross-section for each volume is 58 μm² per μm³ and ε is −0.61 + 6.5i. The sphere's plasmon needs ε₁ near −3.5 and a small ε₂.", "The remaining notes are on the crystal's structure and ground state.", "The magnetic order is undecided, since the lowest states are too close to rank with confidence. DFT often gives a metal weak moments that the real one lacks, so this one's may not be real."]}, "run_times": {"this_property": ["r²SCAN single point with independent-particle optics (8 atoms, 9×9×9 k-mesh, 172 bands, k·p interpolation between the k-points, spin-polarised): 4.7 min on 4 vCPUs (Intel Xeon)."]}}